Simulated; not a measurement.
{"formula": "Ni3Ir7", "space_group": "C2/m", "property": "Mössbauer parameters", "of": {"nucleus": "193Ir"}, "method": {"name": "r²SCAN", "program": "dft", "known_error": "These runs use the DFT code's usual PAW data, as the ground state did."}, "notes": ["The hyperfine field rests on the calculated magnetic order, leaves out its orbital and dipolar parts, which can be as large, and isn't given as a value. It has hardly been tested at this nucleus, and may be several times off.", "Spin–orbit coupling is left out, which can move the gradients at and beside Ir. In our tests it moved some heavy elements' by next to nothing, and Bi's in Bi₂Se₃ by over half.", "The gradients are those of the magnetic state, whose order, uneven filling of the orbitals or slight distortion can give a site a gradient or an asymmetry that the structure's symmetry forbids.", "Where the asymmetry is near 1, the signs and Vzz's axis say little.", "The line was fitted to shifts from −2.26 to +0.26 mm/s, so one outside that range may be further off.", "The remaining notes are on the crystal's structure and ground state.", "r²SCAN can give a metal moments that are too large, or that the real one lacks, and can choose the wrong order."], "structure": {"cell": {"a": 13.558, "b": 3.766, "c": 5.328, "beta": 101.63}, "sites": [["Ni", "2a", 0, 0, 0], ["Ni", "4i", 0.1981, 0, 0.5981], ["Ir", "2c", 0, 0, 0.5], ["Ir", "4i", 0.2013, 0, 0.107], ["Ir", "4i", 0.3985, 0, 0.6988], ["Ir", "4i", 0.3995, 0, 0.1968]], "relaxed_in": "r²SCAN", "starting_structure": "a calculated one from the Alexandria database"}, "values": {"sites": {"Ir1": {"isomer_shift_mm_per_s": 0.37, "quadrupole_splitting_mm_per_s": -1.05, "Vzz_1e21_V_per_m2": -6.7, "asymmetry": 0.31, "Vzz_axis": "along b", "contact_hyperfine_field_T": null}, "Ir2": {"isomer_shift_mm_per_s": 0.37, "quadrupole_splitting_mm_per_s": 0.74, "Vzz_1e21_V_per_m2": 4.3, "asymmetry": 0.87, "Vzz_axis": "at 53° to its shortest bond (to Ni)", "contact_hyperfine_field_T": null}, "Ir3": {"isomer_shift_mm_per_s": 0.37, "quadrupole_splitting_mm_per_s": -1.02, "Vzz_1e21_V_per_m2": -6.29, "asymmetry": 0.56, "Vzz_axis": "at 82° to its shortest bond (to Ni)", "contact_hyperfine_field_T": null}, "Ir4": {"isomer_shift_mm_per_s": 0.38, "quadrupole_splitting_mm_per_s": -1.27, "Vzz_1e21_V_per_m2": -8.13, "asymmetry": 0.25, "Vzz_axis": "at 56° to its shortest bond (to Ir)", "contact_hyperfine_field_T": null}}, "mean_isomer_shift_mm_per_s": 0.37}, "ground_state": {"method": "r²SCAN", "program": "dft", "energy_above_hull_meV_per_atom": 70, "magnetic_order": "ferromagnetic"}, "notes_on_the_results": {"notes": ["The parameters are for atoms at rest. Velocities are for the γ ray of 73 keV. The splitting has the sign of eQVzz, for the ground level's tabulated quadrupole moment Q of +751 mb (Stone, IAEA, INDC(NDS)-0833, 2021). A site's number counts its element's sites in the structure's order.", "At Ir1 the calculation gives a contact hyperfine field of −23.6 T, counted as positive along the crystal's net spin moment.", "At Ir2 the calculation gives a contact hyperfine field of −27.3 T, counted as positive along the crystal's net spin moment.", "At Ir3 the calculation gives a contact hyperfine field of −28.0 T, counted as positive along the crystal's net spin moment.", "At Ir4 the calculation gives a contact hyperfine field of −31.1 T, counted as positive along the crystal's net spin moment.", "By Löwdin's projections in the DFT code, Ir1's d orbitals hold 7.92 electrons, and dxy + dx²−y² − (dxz + dyz)/2 − dz² is +0.07, with z along the axis of Vzz; Ir3's d orbitals hold 7.94 electrons, and dxy + dx²−y² − (dxz + dyz)/2 − dz² is +0.08, with z along the axis of Vzz; Ir4's d orbitals hold 7.89 electrons, and dxy + dx²−y² − (dxz + dyz)/2 − dz² is +0.05, with z along the axis of Vzz. These counts move charge from anions to cations, so they compare only between sites with like neighbours, and to about 0.03 electron. A positive imbalance makes Vzz more positive, but uneven p orbitals, which aren't counted, often outweigh it.", "The isomer shift is against Ir metal, from the density at the nucleus by a straight line that is fitted to the measured shifts of 7 sites. So few sites make the known error itself unsure, and five of them are complex ions, which we calculated in salts of our own choice."]}, "run_times": {"this_property": ["r²SCAN single point with electric field gradients (10 atoms, 3,300 k-points, spin-polarised): 3.1 min on 16 vCPUs (Intel Xeon).", "r²SCAN single point with electric field gradients on a coarser k-mesh as a check (10 atoms, 1,500 k-points, spin-polarised): 2.4 min on 16 vCPUs (Intel Xeon).", "r²SCAN single point (10 atoms, 756 k-points, spin-polarised): 86 s on 16 vCPUs (AMD EPYC).", "Together these used 1.8 vCPU-hours."]}}